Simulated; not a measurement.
{"formula": "Ag2HgGeS4", "space_group": "I-42m", "property": "phonon spectrum", "method": {"name": "harmonic phonons by finite displacements in r²SCAN", "program": "The DFT code for the forces and phonopy 4.13 for the interpolation, with our own scripts for the force constants and sums", "known_error": "In our tests of r²SCAN on insulators without moments, the highest optical frequency at Γ, without any longitudinal shift, was typically 1.3% from the measured one (91 crystals) and the entropy at 298 K 1.2% (62), with nine in ten within about 6 and 4%, but one soft polar mode was 30% too low."}, "notes": ["The force constants are from frozen waves at 4 distinct wavevectors, on a superlattice that is at least 11 Å across.", "The LO–TO splitting is from Born charges and ε∞ found by perturbation theory with r²SCAN.", "The optical frequencies at Γ are without the shift of the longitudinal modes.", "The sums over the modes are given whether or not the crystal survives to each temperature, and leave out anharmonicity and thermal expansion.", "An instability between the calculated wavevectors could be missed, as could a weak one to a uniform strain.", "The Debye temperature is that of a Debye spectrum with the same mean frequency, and can lie far from the usual one, which rests on the sound waves.", "The dispersion's lines are in the reciprocal axes of the conventional cell, and run from Γ up to the wave that doubles the primitive cell. A point with * is interpolated, which is least sure for the lowest branches, and can make a real mode imaginary. At ζ = 0 the longitudinal modes have their shift for that direction.", "Wavevectors q are in the reciprocal axes of the conventional cell.", "The values leave out spin–orbit coupling.", "The remaining notes are on the crystal's structure and ground state.", "r²SCAN puts Cu's and Ag's filled d levels too high, so such a compound's gap is typically 0.6 to 1.1 eV too narrow, and can close."], "values": {"has_imaginary_modes": false, "highest_frequency_cm-1": 387, "optical_frequencies_at_gamma_cm-1": [22, 22, 43, 46, 60, 60, 118, 118, 131, 214, 214, 228, 234, 234, 248, 267, 268, 345, 349, 349, 371], "highest_longitudinal_frequency_at_gamma_cm-1": 385, "frequencies_at_zone_boundary_cm-1": {"q = (1/2, 0, 1/2)": [21, 29, 33, 36, 40, 55, 61, 64, 87, 131, 132, 134, 186, 214, 231, 233, 244, 253, 264, 269, 341, 359, 364, 374], "q = (1/2, 1/2, 0)": [23, 27, 30, 31, 35, 49, 52, 65, 85, 131, 135, 143, 190, 214, 216, 217, 239, 266, 267, 268, 348, 354, 355, 378], "q = (0, 0, 1)": [24, 24, 24, 30, 30, 37, 59, 59, 93, 118, 135, 135, 215, 215, 230, 230, 242, 252, 258, 264, 343, 351, 351, 387]}, "dispersion_cm-1": {"(ζ, 0, 0)": {"ζ = 0": [0, 0, 0, 22, 24, 43, 46, 60, 61, 119, 131, 131, 214, 219, 228, 234, 246, 248, 267, 268, 345, 349, 371, 375], "ζ = 1/4*": [20, 22, 29, 30, 43, 48, 50, 63, 63, 124, 131, 132, 206, 215, 223, 230, 246, 261, 264, 267, 343, 353, 367, 376], "ζ = 1/2*": [21, 26, 34, 37, 41, 54, 59, 69, 83, 130, 133, 134, 186, 214, 230, 235, 242, 254, 264, 268, 341, 359, 365, 374], "ζ = 3/4*": [23, 24, 33, 34, 36, 43, 60, 65, 90, 121, 136, 136, 203, 217, 221, 237, 242, 254, 262, 264, 341, 353, 362, 379], "ζ = 1": [24, 24, 24, 30, 30, 37, 59, 59, 93, 118, 135, 135, 215, 215, 230, 230, 242, 252, 258, 264, 343, 351, 351, 387]}, "(ζ, ζ, 0)": {"ζ = 0": [0, 0, 0, 22, 24, 43, 46, 60, 61, 119, 131, 131, 214, 219, 228, 234, 246, 248, 267, 268, 345, 349, 371, 375], "ζ = 1/8*": [17, 21, 24, 29, 36, 44, 47, 59, 64, 123, 128, 132, 212, 217, 224, 235, 235, 261, 266, 267, 344, 350, 369, 376], "ζ = 1/4*": [25, 26, 29, 38, 41, 50, 56, 61, 75, 126, 132, 133, 205, 207, 219, 230, 241, 265, 265, 269, 343, 353, 365, 377], "ζ = 3/8*": [25, 26, 30, 36, 39, 51, 52, 65, 83, 128, 136, 140, 195, 209, 216, 220, 244, 264, 266, 269, 345, 355, 359, 377], "ζ = 1/2": [23, 27, 30, 31, 35, 49, 52, 65, 85, 131, 135, 143, 190, 214, 216, 217, 239, 266, 267, 268, 348, 354, 355, 378]}, "(0, 0, ζ)": {"ζ = 0": [0, 0, 0, 22, 22, 45, 46, 60, 60, 119, 119, 137, 214, 214, 228, 234, 234, 257, 267, 268, 345, 349, 349, 385], "ζ = 1/4*": [11, 11, 23, 23, 25, 43, 47, 60, 60, 121, 121, 136, 214, 214, 230, 233, 233, 257, 267, 267, 345, 349, 349, 385], "ζ = 1/2*": [19, 19, 26, 26, 35, 37, 59, 59, 62, 127, 127, 131, 214, 214, 232, 232, 234, 255, 264, 266, 344, 350, 350, 386], "ζ = 3/4*": [22, 22, 29, 29, 29, 37, 59, 59, 82, 124, 133, 133, 215, 215, 230, 230, 239, 253, 260, 265, 344, 350, 350, 387], "ζ = 1": [24, 24, 24, 30, 30, 37, 59, 59, 93, 118, 135, 135, 215, 215, 230, 230, 242, 252, 258, 264, 343, 351, 351, 387]}}, "density_of_states": {"bin_width_cm-1": 20, "percent_of_modes": [1, 19, 9, 5, 3, 0, 12, 0, 0, 2, 7, 8, 5, 10, 0, 0, 0, 9, 7, 1]}, "mean_frequency_cm-1": 172, "mean_frequency_by_element_cm-1": {"Ag": 67, "Hg": 52, "Ge": 201, "S": 247}, "debye_temperature_of_the_mean_frequency_K": 330, "widest_gap_cm-1": 71, "branch_groups": [{"branches": 9, "range_cm-1": [0, 93], "kinetic_energy_percent": {"Ag": 56, "Hg": 30}}, {"branches": 3, "range_cm-1": [118, 143], "kinetic_energy_percent": {"Ge": 47, "S": 29, "Ag": 18}}, {"branches": 8, "range_cm-1": [186, 269], "kinetic_energy_percent": {"S": 91}}, {"branches": 4, "range_cm-1": [340, 387], "kinetic_energy_percent": {"S": 77, "Ge": 23}}], "zero_point_energy_meV_per_atom": 32.0, "vibrational_free_energy_meV_per_atom": {"50 K": 30, "100 K": 23, "200 K": -2, "298 K": -38, "600 K": -189, "1000 K": -449}, "vibrational_entropy_J_per_K_mol_atoms": {"50 K": 9.0, "100 K": 17.5, "200 K": 30.3, "298 K": 39.2, "600 K": 55.9, "1000 K": 68.5}, "isochoric_heat_capacity_J_per_K_mol_atoms": {"50 K": 9.6, "100 K": 15.4, "200 K": 21.2, "298 K": 23.0, "600 K": 24.4, "1000 K": 24.8}, "isochoric_specific_heat_at_298_K_J_per_g_K": 0.299, "mean_on_site_force_constant_N_per_m": {"Ag": 46, "Hg": 59, "Ge": 231, "S": 130}, "rms_displacement_along_one_axis_at_298_K_Å": {"Ag": 0.206, "Hg": 0.18, "Ge": 0.104, "S": 0.136}, "rms_displacement_along_one_axis_at_0_K_Å": {"Ag": 0.059, "Hg": 0.048, "Ge": 0.042, "S": 0.055}, "rms_displacement_by_axis_at_298_K_Å": {"Ag": {"c": 0.182, "perpendicular to c": 0.217}, "Hg": {"c": 0.205, "perpendicular to c": 0.165}, "Ge": {"c": 0.108, "perpendicular to c": 0.102}, "S": {"c": 0.133, "perpendicular to c": 0.138}}}, "structure": {"cell": {"a": 5.627, "c": 11.701}, "sites": [["Ag", "4d", 0, 0.5, 0.25], ["Hg", "2a", 0, 0, 0], ["Ge", "2b", 0, 0, 0.5], ["S", "8i", 0.2232, 0.2232, 0.3837]], "relaxed_in": "r²SCAN", "starting_structure": "a calculated one from the Alexandria database"}, "ground_state": {"method": "r²SCAN", "program": "dft", "energy_above_hull_meV_per_atom": 11, "magnetic_order": "none"}, "notes_on_the_results": {"notes": ["The zone's boundary is listed only where a wave doubles the cell. The softest mode there has 49% of its kinetic energy on Hg and 42% on Ag. Hg moves furthest.", "The remaining notes are on the crystal's structure and ground state.", "The crystal lies 11 meV per atom above another structure of this formula, one from the Materials Project in space group Pc."]}, "run_times": {"this_property": ["r²SCAN single point (8 atoms, 288 k-points): 21 s on 4 vCPUs (AMD EPYC).", "r²SCAN single point, 34 runs: from 12 s (8 atoms, 288 k-points) to 35 s (16 atoms, 144 k-points) on 16 vCPUs (AMD EPYC), summing to 13 min.", "r²SCAN DFPT permittivity and Born charges with their ground state (8 atoms, 200 k-points, further k-points of its own for the field's response): 34 s on 16 vCPUs (AMD EPYC).", "phonopy, phonon spectrum and thermal properties from given force constants (8 atoms): 3 s on 4 vCPUs (AMD EPYC).", "phonopy, phonon density of states from given force constants (8 atoms): 2 s on 4 vCPUs (AMD EPYC).", "phonopy, phonon dispersion from given force constants (8 atoms): 2 s on 4 vCPUs (AMD EPYC).", "Together these used 3.7 vCPU-hours."]}}